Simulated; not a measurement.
{"formula": "Cr", "space_group": "Im-3m", "property": "dilute substitutional solute", "of": {"solute": "S"}, "method": {"name": "r²SCAN supercell, relaxed in a fixed cell and corrected for its strain", "program": "dft", "known_error": "In pure non-magnetic metals, plain r²SCAN missed 22 measured heats of solution by 0.13 eV on average and up to 0.5, 32 changes of volume by 0.6 Å³ and up to 3.8, with transition metals' the worst, and 18 bindings with a vacancy by 0.07 eV and up to 0.2, and all three heats at saturation were 0.3 to 0.7 eV too high; no magnet was checked in this functional."}, "notes": ["One atom of S took the place of one of Cr in an antiferromagnetic supercell of 64 atoms that repeats every 10.3 Å, and the atoms were relaxed in the fixed cell.", "No site between the atoms was calculated. Each relaxation kept its starting symmetry, so a lower form with less would have been missed. Zero-point motion and the entropy of vibrations are left out.", "The remaining notes are on the crystal's structure and ground state.", "r²SCAN can give a metal moments that are too large, or that the real one lacks, and can choose the wrong order.", "r²SCAN's large moments on Cr made several metals' volumes over 5% too large in our tests."], "caution": "The crystal's structure or ground state is in some doubt; see the notes after the results.", "values": {"replaces": "Cr", "heat_of_solution_from_its_element_eV": 1.3, "heat_of_solution_at_saturation_eV": 3.09, "change_of_volume_Å3_per_solute_atom": -1.4, "solute_moment_μB": 0.1}, "structure": {"cell": {"a": 2.961}, "sites": [["Cr", "2a", 0, 0, 0]], "relaxed_in": "r²SCAN", "starting_structure": "a measured one from the Crystallography Open Database"}, "ground_state": {"method": "r²SCAN", "program": "dft", "energy_above_hull_meV_per_atom": 0, "magnetic_order": "antiferromagnetic"}, "notes_on_the_results": {"notes": ["Its heat of solution is 1.30 eV, counted from orthorhombic S₈ (space group Fddd). At saturation the heat is 3.09 eV, with a chemical potential, counted from the element at 0 K, of −1.79 eV for S, in equilibrium with solid Cr₅S₆ from the Materials Project. The higher that is, the less dissolves.", "Relaxing moves the nearest atoms: 14 Cr by 0.01 Å outwards on average. By the cell's stress and the host's bulk modulus, each atom of S would shrink the crystal by 1.4 Å³, or 11% of a mean atom's volume. The S has a moment of 0.13 μB. A real solute's may fluctuate or be screened, which this calculation can't show, and its size and heat depend on it.", "The remaining notes are on the crystal's structure and ground state.", "Its volume ends 8% larger than in the measured structure from which it began, which is beyond the usual error.", "Learned potentials relaxed some other structures of this formula and put them higher, and DFT didn't calculate them, so one may still be lower."]}, "run_times": {"this_property": ["Choice of a supercell: 4 s on 16 vCPUs (AMD EPYC).", "r²SCAN single point, 3 runs (2 atoms, 6,912 k-points, spin-polarised): 6 to 7 s each on 4 vCPUs (AMD EPYC), summing to 19 s.", "r²SCAN single point (64 atoms, 6×6×6 k-mesh, spin-polarised): 90 s on 16 vCPUs (AMD EPYC).", "r²SCAN relaxation in a fixed cell, 2 runs (64 atoms, 3×3×3 k-mesh, spin-polarised, 4 steps): 35 to 41 s each on 16 vCPUs (AMD EPYC).", "Together these used 47 vCPU-minutes.", "Its runs, timed or not, include those on the perfect crystal, but not any shared ones behind its elements' energies and its competing phases."]}}